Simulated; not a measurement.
{"formula": "Mg30ZnFeO32", "space_group": "P4/mmm", "property": "magnetic ground state among collinear orders", "method": {"name": "r²SCAN+U (U = 2.5 eV on Fe)", "program": "dft", "known_error": "On oxides and halides with a U in our tests, it told rightly whether a magnet has a net moment or is an antiferromagnet in 158 of 184, missed measured ordered moments by 0.3 μB on average, and gave an order to 10 of 11 that really have none. Its competing phases and elements may have used any of our builds. Put on one zero, their energies agreed within 0.13 meV per atom in nine of ten, but about one magnetic run in fifty ended in another state."}, "notes": ["The moments are spins alone, and a site's is that within a sphere whose radius is about 0.4 of its atom's shortest bond.", "A label such as O2 counts that element's sites, in the structure's order.", "In our tests on oxides, the gap in r²SCAN with a U missed measured ones by 0.5 eV on average, and was about as often too wide as too narrow."], "caution": "Some of these results are doubtful; see the notes after them.", "structure": {"cell": {"a": 8.43, "c": 8.41}, "sites": [["Mg", "1a", 0, 0, 0], ["Mg", "1b", 0, 0, 0.5], ["Mg", "2e", 0, 0.5, 0.5], ["Mg", "2f", 0, 0.5, 0], ["Mg", "4j", 0.25, 0.25, 0], ["Mg", "4k", 0.2503, 0.2503, 0.5], ["Mg", "8s", 0.2499, 0, 0.2502], ["Mg", "8t", 0.2488, 0.5, 0.2501], ["Zn", "1c", 0.5, 0.5, 0], ["Fe", "1d", 0.5, 0.5, 0.5], ["O", "2g", 0, 0, 0.2496], ["O", "2h", 0.5, 0.5, 0.2528], ["O", "4i", 0, 0.5, 0.249], ["O", "4l", 0.2498, 0, 0], ["O", "4m", 0.2492, 0, 0.5], ["O", "4n", 0.2478, 0.5, 0], ["O", "4o", 0.2431, 0.5, 0.5], ["O", "8r", 0.2505, 0.2505, 0.2498]], "relaxed_in": "r²SCAN+U (U = 2.5 eV on Fe)", "starting_structure": "a calculated one from the Materials Project"}, "values": {"magnetic_order": "ferromagnetic", "kind_of_order_is_decided_in_this_method": false, "net_moment_μB_per_formula_unit": 4.0, "magnetisation_T": 0.078, "site_moments_μB": {"Fe": 3.42, "O2": 0.05, "O7": 0.03}, "list_of_orders": [{"order": "spins opposed in none of the Fe–Fe pairs at 8.41 Å and half at 8.43 Å", "energy_meV_per_magnetic_atom": 0.0}, {"order": "spins opposed in none of the Fe–Fe pairs at 8.41 Å and all at 8.43 Å", "energy_meV_per_magnetic_atom": 0.0}, {"order": "parallel spins", "energy_meV_per_magnetic_atom": 0}, {"order": "spins opposed in all of the Fe–Fe pairs at 8.41 Å and none at 8.43 Å", "energy_meV_per_magnetic_atom": 0.1}]}, "ground_state": {"method": "r²SCAN+U", "program": "dft", "energy_above_hull_meV_per_atom": 5}, "notes_on_the_results": {"notes": ["By their coarse meshes of k-points, the list's energies can be several meV off.", "The lowest calculated mixture of competing phases rests on the fitted energy of Fe, with which that metal's compounds are usually off by 0.1 eV for each of its atoms, and seldom by over 0.3. Alloys and other metal-rich compounds of Fe are left out in r²SCAN+U, and one of them might lower the mixture.", "The magnetic order is undecided, since the lowest states are too close to rank with confidence. One of them has opposed spins and no net moment, and the values are for another. The spins lie 8.4 Å or more apart and hardly couple, so they would be paramagnetic at all but the lowest temperatures.", "This is the lowest state found from seven collinear starts. The list's distances and energies, per Fe, are from rougher runs with fewer k-points, on the structure relaxed from parallel spins. With the full k-points, and relaxed only where that promised a gain, the best other state lies within 0.1 meV per Fe of it. The list leaves out further states, from +0.1 up.", "The electrons with a U may settle in several states, and this is the lowest that a search found in this cell."]}}